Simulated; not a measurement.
{"formula": "NaAc5S8", "space_group": "I-4", "property": "electric field gradients and quadrupole couplings", "method": {"name": "r²SCAN+rVV10", "program": "dft", "known_error": "In our tests on 74 crystals, 83 quadrupole couplings of various elements lay typically 10% from the measured ones, and within 25% four times in five, though small ones can be far off."}, "notes": ["The gradients are for atoms at rest. Vzz is the tensor's principal value of largest size. A coupling is the size of eQVzz/h, for the isotope's tabulated quadrupole moment Q (Stone, IAEA, INDC(NDS)-0833, 2021). A site's number counts its element's sites in the structure's order.", "We haven't compared a gradient at Ac1 and Ac2 with measurement, so the known error doesn't cover it.", "The values leave out spin–orbit coupling.", "The remaining notes are on the crystal's structure and ground state.", "The gap in r²SCAN+rVV10 is typically 20 to 30% too narrow, by our tests."], "values": {"sites": {"Na": {"Vzz_1e21_V_per_m2": 0.55, "asymmetry": 0.0, "Vzz_axis": "along c", "isotope": "23Na", "quadrupole_coupling_size_MHz": 1.37, "highest_NQR_line_MHz": 0.686}, "Ac1": {"Vzz_1e21_V_per_m2": 4.53, "asymmetry": 0.0}, "Ac2": {"Vzz_1e21_V_per_m2": 12.4, "asymmetry": 0.44}, "S1": {"Vzz_1e21_V_per_m2": -1.91, "asymmetry": 0.76, "isotope": "33S", "quadrupole_coupling_size_MHz": 3.21, "highest_NQR_line_MHz": 1.75}, "S2": {"Vzz_1e21_V_per_m2": -1.9, "asymmetry": 0.37, "isotope": "33S", "quadrupole_coupling_size_MHz": 3.18, "highest_NQR_line_MHz": 1.63}}}, "structure": {"cell": {"a": 8.986, "c": 9.005}, "sites": [["Na", "2a", 0, 0, 0], ["Ac", "2c", 0, 0.5, 0.25], ["Ac", "8g", 0.1313, 0.2514, 0.6299], ["S", "8g", 0.0734, 0.3251, 0.9532], ["S", "8g", 0.0766, 0.1787, 0.3099]], "relaxed_in": "r²SCAN+rVV10", "starting_structure": "a calculated one from the Alexandria database"}, "ground_state": {"method": "r²SCAN+rVV10", "program": "dft", "energy_above_hull_meV_per_atom": 0, "magnetic_order": "none"}, "run_times": {"this_property": ["r²SCAN+rVV10 single point with electric field gradients (14 atoms, 108 k-points): 79 s on 4 vCPUs (Intel Xeon)."]}}